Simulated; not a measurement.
{"formula": "VW4Se10", "space_group": "R3m", "property": "magnetic moments under pressure", "method": {"name": "r²SCAN+rVV10, from cells of slightly less and more volume with the shape and atoms relaxed, at 0 K", "program": "dft", "known_error": "In our tests of r²SCAN on three strongly magnetic metals, the net moment's fall with pressure was within 12% of the measured one in two of them, but three times too small in YFe₂, and in 29 crystals whose d ln m/d ln V was 1 or more, another meta-GGA found no magnetic order in half, and typically differed by a factor of two in the rest."}, "notes": ["Its molecules, chains or layers are only weakly bound to one another, so the modulus, and any slope per GPa, is rough.", "The values leave out spin–orbit coupling.", "The remaining notes are on the crystal's structure and ground state.", "r²SCAN+rVV10 can give a metal moments that are too large, or that the real one lacks, and can choose the wrong order."], "caution": "The crystal's structure or ground state is in some doubt; see the notes after the results.", "structure": {"cell": {"a": 3.308, "c": 98.1}, "sites": [["V", "3a", 0, 0, 0], ["W", "3a", 0, 0, 0.2], ["W", "3a", 0, 0, 0.3994], ["W", "3a", 0, 0, 0.6002], ["W", "3a", 0, 0, 0.7997], ["Se", "3a", 0, 0, 0.1161], ["Se", "3a", 0, 0, 0.1499], ["Se", "3a", 0, 0, 0.3171], ["Se", "3a", 0, 0, 0.3495], ["Se", "3a", 0, 0, 0.5163], ["Se", "3a", 0, 0, 0.5502], ["Se", "3a", 0, 0, 0.7157], ["Se", "3a", 0, 0, 0.7496], ["Se", "3a", 0, 0, 0.9166], ["Se", "3a", 0, 0, 0.9505]], "relaxed_in": "r²SCAN+rVV10", "starting_structure": "a calculated one, made by putting other elements into a structure from the Materials Project or the Crystallography Open Database and relaxing it with the learned potential PET-OMat"}, "values": {"log_moment_slope_with_log_volume": 0.57, "hydrostatic_bulk_modulus_GPa": 36.5}, "ground_state": {"method": "r²SCAN+rVV10", "program": "dft", "energy_above_hull_meV_per_atom": 3, "magnetic_order": "ferromagnetic", "kind_of_order_is_decided_in_this_method": false}, "notes_on_the_results": {"notes": ["With 2% less and more volume (steps of 0.02 in ln V), and the shape and atoms relaxed, in the same magnetic order, the pressure changes by +0.83 and −0.63 GPa, which is a bulk modulus of 36.5 GPa. Each 1% of volume changes a by 0.11% and c by 0.79%.", "The integral of the spin density's size, which is 0.10 μB per atom, changes by −1.25% when squeezed and by +1.04% when stretched, so d ln m/d ln V is 0.57. The net moment changes by −0.007 and +0.005 μB per formula unit.", "The remaining notes are on the crystal's structure and ground state.", "The crystal's relaxation moved far from the starting structure.", "The magnetic order is undecided, since the lowest states are too close to rank with confidence.", "The V ions lie on a symmetry axis and, by a rough count from the net moment, may have their d level partly filled, and no run started from a Jahn–Teller distortion that alternates from ion to ion. So r²SCAN+rVV10 could have missed a gap that needs such a distortion, or an order of the orbitals or charges.", "The ground state's bands, in r²SCAN+rVV10, touch or overlap only slightly, and that functional can close a real gap."]}, "run_times": {"this_property": ["r²SCAN+rVV10 relaxation in a fixed cell, 5 runs (15 atoms, 361 k-points, spin-polarised): from 69 s (3 steps) to 1.9 min (4 steps) on 16 vCPUs (AMD EPYC), summing to 6.9 min."]}}